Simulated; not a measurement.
{"formula": "Sr2TiO(PO4)2", "space_group": "Cc", "property": "point defect", "of": {"defect": "Nb on Ti's site"}, "method": {"name": "r²SCAN supercell at one k-point, searched from several starting structures in PBEsol, relaxed in VASP, given its energies by single points in our DFT code, corrected for its size, and set against HSE06's band edges", "program": "VASP 6.6.1 for the supercells' structures, with our DFT code for their energies, our DFT code for the band edges and the permittivity, and pydefect 0.10.1 for the correction", "known_error": "Twenty donors' levels were 0.15 eV from measured ones on average, but the seven deeper than 0.1 eV were 0.4 off and the worst 1.4; formation energies were 0.5 eV off for Schottky and Frenkel pairs, nearly all in halides, and a like calculation of neutral oxygen vacancies was 0.8 eV off. All those tests but the oxygen vacancies' had VASP's energies for the supercells, and not our DFT code's. The cells weren't relaxed again in our DFT code, which would usually change the energies only slightly. A capture's relaxation and emission peak are more sensitive to that."}, "notes": ["Charges from +1 to −1 were calculated, in a supercell of 84 atoms whose images lie 9.8 Å apart. There, at one mean-value k-point, away from Γ, VASP relaxed eleven defect structures with PBEsol, and then, with r²SCAN, the best at each charge that the defect held. A relaxation stops, often at its first step in the second functional, once it is predicted to gain under 4 meV more in the first or 8 meV in the second, and that gain is counted. One that runs out of steps may have up to 50 meV left. The size correction (after Kumagai and Oba) uses a static permittivity of 12 to 22 by axis.", "The remaining notes are on the crystal's structure and ground state.", "In a wide-gap oxide of Ti, V, Nb, Ta, Mo or W, the gap in r²SCAN is typically 0 to 15% below the measured edge of absorption, by our tests."], "caution": "Some of these results are doubtful; see the notes after them.", "values": {"host_band_gap_eV": 4.54, "stable_charges": [1, 0], "further_charges_may_be_stable": true, "transition_levels": [{"charges": "+1/0", "above_valence_band_eV": 3.83, "below_conduction_band_eV": 0.71}], "formation_energy_with_fermi_level_at_valence_band_top_eV": {"+1": -3.59, "0": 0.24, "-1": 5.55}, "formation_energy_with_fermi_level_in_mid_gap_eV": -1.32, "growth_for_these_energies": {"favours_the_defect": "most", "chemical_potentials_from_elements_at_0_K_eV": {"Nb": -1.81, "Ti": -3.5}, "in_equilibrium_with": ["solid NbP from the Materials Project", "solid Nb₉O₂₁(PO₄) from the Materials Project", "solid SrNb₂O₆ from the Materials Project", "solid Sr₂P₂O₇ from the Materials Project"]}, "unpaired_electrons": {"+1": 0, "0": 1}, "capture_of_a_carrier": {"charge_before": 0, "captures": "hole", "zero_phonon_line_eV": 3.83, "relaxation_energy_eV": 0.85, "mean_phonon_energy_meV": 96, "huang_rhys_factor": 8.8, "classical_barrier_to_nonradiative_capture_eV": 2.61, "emission_peak_if_radiative_eV": 2.98, "emission_width_at_300_K_eV": 0.69}}, "structure": {"cell": {"a": 7.376, "b": 15.866, "c": 6.767, "beta": 120.54}, "sites": [["Sr", "4a", -0.0018, 0.0444, -0.0021], ["Sr", "4a", 0, 0.3758, 0.5], ["Ti", "4a", 0.2342, 0.2474, 0.2357], ["P", "4a", -0.0007, 0.1626, 0.5003], ["P", "4a", -0.0006, 0.4236, 0.0001], ["O", "4a", 0.0017, 0.2075, 0.0037], ["O", "4a", 0.11, 0.1068, 0.7135], ["O", "4a", 0.1219, 0.3643, 0.214], ["O", "4a", 0.1563, 0.2224, 0.4769], ["O", "4a", 0.1628, 0.4769, 0.9858], ["O", "4a", 0.3371, 0.0233, 0.5168], ["O", "4a", 0.3433, 0.2771, 0.0221], ["O", "4a", 0.3774, 0.1349, 0.2853], ["O", "4a", 0.3889, 0.3935, 0.7876]], "relaxed_in": "r²SCAN", "starting_structure": "a calculated one from the Materials Project"}, "ground_state": {"method": "r²SCAN", "program": "our DFT code", "energy_above_hull_meV_per_atom": 0, "magnetic_order": "none"}, "notes_on_the_results": {"notes": ["Aligned by the mean electrostatic potential, HSE06's valence-band top lies 0.79 eV below r²SCAN's, and its conduction-band bottom 0.48 eV above r²SCAN's, whose gap is 3.26 eV with the supercell's settings. Unless it is said below, a deep level stays put while those edges move, so its depth changes by that edge's shift.", "The formation energies and levels are from single points in our DFT code with r²SCAN, at the same k-point, on the structures that VASP relaxed: the perfect cell's and the defect's at charges of +1, 0 and −1. The elements' energies are our DFT code's too, as the chemical potentials are. The structures, the spins, the orbitals that decide which states count and the relaxation that follows a capture are VASP's. So are r²SCAN's own gap and band edges above, and the energy by which the perfect crystal traps a carrier, which therefore compares only roughly with the energies here.", "At a charge of +1, it has 6 O at 1.86 to 2.06 Å, where Ti had 6 O at 1.75 to 2.03 Å. At a charge of 0, with one unpaired electron and 69% of the atoms' spin on one Nb, it has 6 O at 1.94 to 2.13 Å, where Ti had 6 O at 1.75 to 2.03 Å.", "At a charge of 0 the defect can capture a hole from the valence-band top, which frees 3.83 eV. The atoms then move, by 1.5 amu^½ Å in mass-weighted distance, and give 0.85 eV to phonons, so the emission peaks at 2.98 eV. Of that relaxation, 0.40 eV is the correction for the cell's size, mostly for the ions' polarisation beyond it. The motion and its forces are only those within the cell. By the forces that set off that motion, the phonons' mean energy is 96 meV, and so the Huang–Rhys factor is 8.8. That makes the band 0.67 eV wide at half its height in the cold, and 0.69 eV at 300 K. The two states' parabolas cross 2.6 eV up, which is the classical barrier to capture without light. Any error in HSE06's gap passes into these energies. Stiff modes rule the phonons' mean energy, so the Huang–Rhys factor is a lower bound. This isn't the light of a transition within Nb's own d or f shells, which wasn't calculated. The hole is taken from its band's edge, though by this method it first traps itself in this crystal, by 0.93 eV, which would lower the zero-phonon line by as much. In our tests in GaN, this method's emission peaks were 0.15 to 0.9 eV too low.", "Where Nb has a partly filled d or f shell, its levels are less sure, since r²SCAN misplaces such a shell. At a charge of −1 a state with two unpaired electrons lay lowest in PBEsol, but had some of its charge in a band. So the one that was kept, with no unpaired electrons, may be an excited state, and that charge more stable than it seems. At a charge of −1 the extra electrons spread widely from each of the search's usual starting structures that settled in PBEsol, whose conduction band lies too low. So four distorted starting structures were relaxed again at a k-point where that band lies 0.07 eV higher. None gave a settled structure with those electrons localised in the gap. A DX centre isn't ruled out.", "O₂ is taken as no richer than at 1000 K and 1 bar, and all else is at 0 K. With the Fermi level less than 3.59 eV above the valence-band top its energy is below zero, so it would form until it had pushed the Fermi level back.", "At a charge of −1, where it isn't stable, the last carriers may be the band's own, which only so small a cell holds near the defect. Each charge's spin was chosen at a k-point that splits degenerate levels, and in PBEsol unless another came close there, so a higher one may be the true one. Only the nearest neighbours are listed, so longer bonds may be left out. In such a compound of Ti, HSE06's gap may be too wide as well as too narrow, and the levels' depths err with it. The edges' error also passes into the formation energies of charged states, and of those with a shallow or localised carrier."]}, "run_times": {"this_property": ["Our DFT code, r²SCAN single point (28 atoms, 36 k-points): 34 s on 4 vCPUs (Intel Xeon).", "Our DFT code, r²SCAN single point (28 atoms, 120 k-points): 10 s on 16 vCPUs (AMD EPYC).", "Our DFT code, HSE06 single point with band energies (28 atoms, 20 k-points, bands at 1 k-point): 56 s on 16 vCPUs (AMD EPYC).", "Our DFT code, r²SCAN single point with band energies (28 atoms, 60 k-points, bands at 4 k-points): 17 s on 16 vCPUs (Intel Xeon).", "Our DFT code, r²SCAN DFPT Γ-point phonons, permittivity and Born charges with their ground state (28 atoms, 36 k-points, further k-points of its own for the field's response): 4.5 min on 16 vCPUs (Intel Xeon).", "pydefect, finite-size charge corrections, 14 runs: 2 to 3 s each on 4 vCPUs (AMD EPYC), summing to 33 s.", "Our DFT code, r²SCAN single point, 4 runs (84 atoms, 1 k-point): from 30 s (charged cell) to 49 s (spin-polarised) on 4 vCPUs (Intel Xeon), summing to 2.5 min.", "Its runs, timed or not, include those on the perfect crystal, and any on an element, but not those behind its hull of competing phases."]}}